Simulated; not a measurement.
{"formula": "CsTiGeI6", "space_group": "C2", "property": "magnetic ground state among collinear orders", "method": {"name": "r²SCAN+U+rVV10 (U = 1.4 eV on Ti)", "program": "dft", "known_error": "On oxides and halides with a U in our tests, it told rightly whether a magnet has a net moment or is an antiferromagnet in 158 of 184, missed measured ordered moments by 0.3 μB on average, and gave an order to 10 of 11 that really have none. Its competing phases and elements may have used any of our builds. Put on one zero, their energies agreed within 0.13 meV per atom in nine of ten, but about one magnetic run in fifty ended in another state."}, "notes": ["The moments are spins alone, and a site's is that within a sphere whose radius is about 0.4 of its atom's shortest bond.", "The values with spin–orbit coupling rest on a further run, with no atom moved and the spins started along c. All the others leave it out.", "The crystal's structure is within 0.1 Å of space group P312.", "In our tests on five chlorides and bromides, the gap in r²SCAN with a U was up to 1.5 eV too narrow.", "A U can give moments to a compound with one d electron that really has none, as it does the metal SrVO₃, and VO₂, whose ions really pair.", "With a U, an order of the d orbitals can distort a crystal far more than it really does."], "caution": "Some of these results are doubtful; see the notes after them.", "values": {"magnetic_order": "ferromagnetic", "kind_of_order_is_decided_in_this_method": false, "net_moment_μB_per_formula_unit": 1.0, "magnetisation_T": 0.028, "site_moments_μB": {"Ti": 0.96}, "with_spin_orbit": {"sizes_of_spin_moments_μB": {"Ti": 0.97}, "net_spin_moment_μB_per_formula_unit": 1.0}, "without_it_on_the_same_k_points": {"sizes_of_spin_moments_μB": {"Ti": 0.96}, "net_spin_moment_μB_per_formula_unit": 1.0}, "list_of_orders": [{"order": "parallel spins", "energy_meV_per_magnetic_atom": 0}, {"order": "spins opposed in none of the Ti–Ti pairs at 7.45 Å and all at 8.58 Å", "energy_meV_per_magnetic_atom": 0.0}, {"order": "spins opposed in 2/3 of the Ti–Ti pairs at 7.45 Å and all at 8.58 Å", "energy_meV_per_magnetic_atom": 0.9}, {"order": "spins opposed in 2/3 of the Ti–Ti pairs at 7.45 Å and none at 8.58 Å", "energy_meV_per_magnetic_atom": 0.9}]}, "structure": {"cell": {"a": 7.444, "b": 12.913, "c": 8.58, "beta": 90.12}, "sites": [["Cs", "2a", 0, 0, 0], ["Ti", "2b", 0, 0.6662, 0.5], ["Ge", "2b", 0, 0.3309, 0.5], ["I", "4c", 0.1378, 0.5079, 0.6922], ["I", "4c", 0.1682, 0.816, 0.6909], ["I", "4c", 0.1898, 0.1778, 0.6933]], "relaxed_in": "r²SCAN+U+rVV10 (U = 1.4 eV on Ti)", "starting_structure": "a calculated one from the Alexandria database"}, "ground_state": {"method": "r²SCAN+U+rVV10", "program": "dft", "energy_above_hull_meV_per_atom": 62}, "notes_on_the_results": {"notes": ["By their coarse meshes of k-points, the list's energies can be several meV off.", "The crystal's relaxation began in space group P312 with 9 atoms in the primitive cell, and didn't keep that symmetry.", "The magnetic order is undecided, since the lowest states are too close to rank with confidence. One of them has opposed spins and no net moment, and the values are for another. The spins lie 7.4 Å or more apart and hardly couple, so they would be paramagnetic at all but the lowest temperatures.", "This is the lowest state found from seven collinear starts. The list's distances and energies, per Ti, are from rougher runs with fewer k-points, on the structure relaxed from parallel spins. With the full k-points, and relaxed only where that promised a gain, the best other state lies within 0.1 meV per Ti of it. The gap depends on the order: in r²SCAN+U+rVV10 and on the same k-points, another state, with opposed spins and no net moment, has a gap that is 0.07 eV wider. In the rougher runs, an opposed order at +1.0 meV per Ti has a gap in r²SCAN+U+rVV10 that is 0.19 eV wider than parallel spins'. The list leaves out the state without moments, which lies at +909.", "The electrons with a U may settle in several states, and this is the lowest that a search found in this cell. The orbitals with a U have less symmetry than the starting structure, and the atoms were free to follow."]}}